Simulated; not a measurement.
{"formula": "ScRhAgIn", "space_group": "F-43m", "property": "relaxed structure and formation energy", "method": {"name": "r²SCAN", "program": "dft", "known_error": "On alloys and other crystals with few anions or none in our tests, it missed measured formation enthalpies by 0.05 eV per atom and volumes by 1.5% on average. Its competing phases and elements may have used any of our builds. Put on one zero, their energies agreed within 0.13 meV per atom in nine of ten, but about one magnetic run in fifty ended in another state."}, "notes": ["A learned potential took the relaxation's first steps, and DFT finished it. No distortion of lower symmetry was looked for, except any that an order of spins or orbitals brings, so the crystal may be unstable against one.", "The hull is built from a list of measured and predicted phases of these elements, in the same method. Most of those were relaxed by a learned potential and then loosely by DFT, which in a few left the potential's cell as it was.", "In our tests the cohesive energies of 22 transition metals missed by 0.4 eV per atom on average, and a compound carries its elements' errors in proportion.", "The states at the Fermi level are averaged over about 0.1 eV.", "The formation energy is relative to hcp Sc (ferromagnetic in r²SCAN, unlike the real metal; the moments lower that metal by about 40 meV per Sc atom), fcc Rh, fcc Ag and tetragonal In.", "Our list of phases has no other structure of this formula, so none was compared."], "structure": {"cell": {"a": 6.57}, "sites": [["Sc", "4a", 0, 0, 0], ["Rh", "4c", 0.25, 0.25, 0.25], ["Ag", "4d", 0.75, 0.75, 0.75], ["In", "4b", 0.5, 0.5, 0.5]], "relaxed_in": "r²SCAN", "before_relaxation": {"source": "a calculated one from the Alexandria database", "space_group": "F-43m", "cell": {"a": 6.619}, "sites": [["Sc", "4a", 0, 0, 0], ["Rh", "4c", 0.25, 0.25, 0.25], ["Ag", "4d", 0.75, 0.75, 0.75], ["In", "4b", 0.5, 0.5, 0.5]]}}, "values": {"formation_energy_eV_per_atom": -0.546, "energy_above_hull_meV_per_atom": 86, "cohesive_energy_eV_per_atom": 4.23, "band_gap_eV": 0.0, "states_at_fermi_level_per_eV_per_atom": 0.55, "unenhanced_sommerfeld_coefficient_mJ_per_K2_per_mol_of_atoms": 1.29, "density_g_per_cm3": 8.68, "volume_Å3_per_atom": 17.73, "magnetic_order": "none", "dimensions_of_bonding": 3, "is_polar": false, "nearest_neighbours_Å": {"Rh–In": 2.84, "Sc–Ag": 2.84}, "neighbours": {"Sc": "4 Ag at 2.84 Å, 4 Rh at 2.84 Å and 6 In at 3.29 Å", "Rh": "4 In at 2.84 Å, 4 Sc at 2.84 Å and 6 Ag at 3.29 Å", "Ag": "4 Sc at 2.84 Å, 4 In at 2.84 Å and 6 Rh at 3.29 Å", "In": "4 Rh at 2.84 Å, 4 Ag at 2.84 Å and 6 Sc at 3.29 Å"}, "lowest_mixture_of_other_formulas": [{"formula": "ScAg2In", "space_group": "Fm-3m", "share_of_atoms": 0.5, "formation_energy_eV_per_atom": -0.337, "structure_is_from": "the Materials Project"}, {"formula": "ScRh2In", "space_group": "Fm-3m", "share_of_atoms": 0.5, "formation_energy_eV_per_atom": -0.926, "structure_is_from": "the Materials Project"}], "energy_above_that_mixture_meV_per_atom": 86}, "notes_on_the_results": {"notes": ["No lower state came from starting with parallel or opposed spins."]}, "run_times": {"relaxation_and_ground_state": ["The learned potential PET-MAD, first guess at the structure, which DFT may not use (4 atoms): 13 s on 4 vCPUs (AMD EPYC).", "r²SCAN single point, 8 runs: from 4 s (4 atoms, 432 k-points, light settings) to 20 s (8 atoms, 256 k-points, spin-polarised, light settings) on 4 vCPUs, summing to 75 s.", "r²SCAN relaxation, 2 runs (4 atoms, 4 steps): 8 s (8×8×8 k-mesh) and 15 s (14×14×14 k-mesh) on 4 vCPUs (AMD EPYC).", "r²SCAN single point with band energies (4 atoms, 9×9×9 k-mesh, bands at 108 k-points): 11 s on 4 vCPUs (AMD EPYC).", "Together these used 8.1 vCPU-minutes."]}}